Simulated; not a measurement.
{"formula": "BaBi3", "space_group": "Cmcm", "property": "relaxed structure and formation energy", "method": {"name": "r²SCAN+rVV10", "program": "our DFT code"}, "notes": ["A learned potential took the relaxation's first steps, and DFT finished it. No distortion of lower symmetry was looked for, except any that an order of spins or orbitals brings, so the crystal may be unstable against one.", "The values with spin–orbit coupling rest on a further run, with no atom moved. All the others leave it out. In our tests on six compounds, our DFT code and VASP differed by 0.01 eV per atom on average in the coupling's effect on the formation energy.", "The hull is built from a list of measured and predicted phases of these elements, in the same method. Most of those were relaxed by a learned potential and then loosely by DFT, which in a few left the potential's cell as it was.", "Without spin–orbit coupling, which lowers free atoms of Tl, Pb, Bi and Po, the cohesive energy is too high.", "A label such as Bi1 counts that element's sites, in the structure's order.", "The formation energy is relative to bcc Ba and rhombohedral Bi."], "caution": "Some of these results are doubtful; see the notes after them.", "values": {"formation_energy_eV_per_atom": -0.535, "energy_above_hull_meV_per_atom": 78, "cohesive_energy_eV_per_atom": 3.0, "band_gap_eV": 0.0, "states_at_fermi_level_per_eV_per_atom": null, "unenhanced_sommerfeld_coefficient_mJ_per_K2_per_mol_of_atoms": null, "density_g_per_cm3": 8.82, "volume_Å3_per_atom": 35.96, "magnetic_order": "none", "formation_energy_with_spin_orbit_eV_per_atom": -0.548, "band_gap_with_spin_orbit_eV": 0.0, "states_at_fermi_level_with_spin_orbit_per_eV_per_atom": null, "dimensions_of_bonding": 3, "is_polar": false, "nearest_neighbours_Å": {"Bi–Bi": 2.99, "Ba–Bi": 3.55}, "neighbours": {"Ba": "10 Bi at 3.55 to 3.86 Å", "Bi1": "2 Bi at 3.15 Å (98° apart) and 6 Ba (4 at 3.55 and 2 at 3.86 Å)", "Bi2": "5 Bi (1 at 2.99 and 4 at 3.44 Å) and 2 Ba at 3.64 Å", "Bi3": "5 Bi (1 at 2.99 and 4 at 3.44 Å) and 2 Ba at 3.60 Å"}, "lowest_mixture_of_other_formulas": [{"formula": "BaBi2", "space_group": "P2_1/m", "share_of_atoms": 0.75, "formation_energy_eV_per_atom": -0.817, "structure_is_by_analogy": true}, {"formula": "Bi", "share_of_atoms": 0.25}], "energy_above_that_mixture_meV_per_atom": 78}, "structure": {"cell": {"a": 4.976, "b": 24.383, "c": 4.742}, "sites": [["Ba", "4c", 0, 0.0788, 0.25], ["Bi", "4c", 0, 0.4576, 0.25], ["Bi", "4c", 0, 0.6878, 0.25], ["Bi", "4c", 0, 0.8103, 0.25]], "relaxed_in": "r²SCAN+rVV10", "before_relaxation": {"source": "a calculated one from the Alexandria database", "space_group": "Cmcm", "cell": {"a": 5.026, "b": 24.929, "c": 4.789}, "sites": [["Ba", "4c", 0, 0.078, 0.25], ["Bi", "4c", 0, 0.4571, 0.25], ["Bi", "4c", 0, 0.6876, 0.25], ["Bi", "4c", 0, 0.8105, 0.25]]}}, "notes_on_the_results": {"notes": ["Another structure of this formula, one built by analogy with a form of BaSb₃, in space group C2/m, lies 58 meV per atom below the crystal. That structure has a formation energy of −0.592 eV per atom and 37.3 Å³ per atom, and is listed with 8 atoms in its primitive cell. On its own mesh of k-points, that structure's gap is zero in r²SCAN+rVV10.", "Another structure of this formula, one from the Materials Project in space group Pm-3m, lies 30 meV per atom below the crystal.", "No moments survive from a start with parallel spins.", "No value is given for the states at the Fermi level or the Sommerfeld coefficient, since the k-mesh may be too coarse for them."], "on_the_method": {"known_error": "On compounds with a large volume per atom in our tests, it missed measured formation enthalpies by 0.06 eV per atom and volumes by 1.7% on average. Its competing phases and elements may have used any of our builds. Put on one zero, their energies agreed within 0.13 meV per atom in nine of ten, but about one magnetic run in fifty ended in another state."}}, "run_times": {"relaxation_and_ground_state": ["The learned potential PET-MAD, first guess at the structure, which DFT may not use (8 atoms): 13 s on 4 vCPUs (AMD EPYC).", "Our DFT code, r²SCAN+rVV10 single point, 3 runs (8 atoms): from 12 s (120 k-points, light settings) to 23 s (120 k-points, spin-polarised, light settings) on 4 vCPUs (Intel Xeon), summing to 58 s.", "Our DFT code, r²SCAN+rVV10 relaxation, 2 runs (8 atoms): 15 s (128 k-points, 9 steps) and 25 s (280 k-points, 6 steps) on 16 vCPUs (Intel Xeon).", "Our DFT code, r²SCAN+rVV10 single point with band energies (8 atoms, 168 k-points, bands at 150 k-points): 22 s on 16 vCPUs (Intel Xeon).", "Our DFT code, r²SCAN+rVV10 single point with density of states (8 atoms, 60 k-points, 480-point k-mesh for the density of states): 16 s on 16 vCPUs (Intel Xeon).", "Our DFT code, r²SCAN+rVV10+SOC single point with density of states (8 atoms, 60 k-points, 480-point k-mesh for the density of states): 34 s on 16 vCPUs (Intel Xeon).", "Together these used 35 vCPU-minutes."]}}